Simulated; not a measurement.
{"formula": "Li5Ni7O12", "space_group": "C2", "property": "magnetic ordering temperature, exchange couplings and magnons", "method": {"name": "r²SCAN+U (U = 2.4 eV on Ni) fit to collinear orders' energies, with a classical Monte Carlo", "program": "The DFT code and UppASD 6.0.2", "known_error": "On oxides and fluorides with a U it was mostly too low, and came within a quarter of the measured ordering temperature for 7 of 9 in our first test but only 1 of 11 in a second, where it gave 0.1 to 2 times the measured one, and it was far too high for a ferromagnetic iodide."}, "notes": ["These values belong to the calculated collinear order, which may well not be the real one, and another order would have others.", "The couplings are from the energies of collinear orders, with the relaxed crystal held. 23 runs were made, in cells of up to 48 atoms. The k-meshes have 54 to 108 points.", "The Curie–Weiss temperature is much rougher than an ordering temperature, and can have the wrong sign where couplings compete.", "A coupling's neighbours are the number of such pairs that an atom of its first site has, on average.", "With a U the couplings and magnons may still be too strong. Classical spins order too low, which can hide that in the temperature.", "An element's sites are numbered as they come in the structure.", "The remaining notes are on the crystal's structure and ground state.", "In our tests on oxides of divalent Mn or Ni, the gap in r²SCAN with a U was mostly too narrow, by up to 1.8 eV.", "r²SCAN+U can choose the wrong magnetic order, or give one to a crystal that really has none."], "caution": "Some of these results are doubtful; see the notes after them.", "structure": {"cell": {"a": 5.046, "b": 8.52, "c": 9.56, "beta": 98.88}, "sites": [["Li", "2a", 0, 0, 0], ["Li", "4c", 0.254, 0.8298, 0.2497], ["Li", "4c", 0.2484, 0.0012, 0.7542], ["Ni", "2a", 0, 0.3315, 0], ["Ni", "2a", 0, 0.6637, 0], ["Ni", "2b", 0, 0.1599, 0.5], ["Ni", "2b", 0, 0.4924, 0.5], ["Ni", "2b", 0, 0.8269, 0.5], ["Ni", "4c", 0.2449, 0.1604, 0.2468], ["O", "4c", 0.1077, 0.6502, 0.378], ["O", "4c", 0.1064, 0.5002, 0.8874], ["O", "4c", 0.1156, 0.0051, 0.38], ["O", "4c", 0.1126, 0.1802, 0.8816], ["O", "4c", 0.1136, 0.3226, 0.3878], ["O", "4c", 0.1504, 0.8201, 0.8914]], "relaxed_in": "r²SCAN+U (U = 2.4 eV on Ni)", "starting_structure": "a calculated one from the Materials Project"}, "values": {"curie_temperature_K": null, "mean_field_temperature_K": null, "curie_weiss_temperature_K": -127, "model_keeps_the_order": null, "magnon_bandwidth_meV": null, "mean_spins_with_what_they_induce_μB": {"Ni2": 1.0, "Ni3": 1.0, "Ni4": 1.0, "Ni5": 2.0, "Ni6": 2.0}, "chief_couplings": [{"pair": "Ni4–Ni5", "distance_Å": 2.85, "neighbours": 1, "spins": "opposed", "J_meV": 4.6}, {"pair": "Ni5–Ni6", "distance_Å": 2.93, "neighbours": 2, "spins": "opposed", "J_meV": 2.1}, {"pair": "Ni5–Ni6", "distance_Å": 4.05, "neighbours": 2, "spins": "opposed", "J_meV": -14.8}, {"pair": "Ni4–Ni6", "distance_Å": 4.04, "neighbours": 2, "spins": "parallel", "J_meV": 24.8}, {"pair": "Ni2–Ni6", "distance_Å": 4.12, "neighbours": 2, "spins": "opposed", "J_meV": -34.2}, {"pair": "Ni3–Ni6", "distance_Å": 4.19, "neighbours": 2, "spins": "opposed", "J_meV": -29.0}]}, "ground_state": {"method": "r²SCAN+U", "program": "dft", "energy_above_hull_meV_per_atom": 18, "magnetic_order": "ferrimagnetic", "kind_of_order_is_decided_in_this_method": false}, "notes_on_the_results": {"notes": ["They are fitted to E = −Σ J e·e over pairs of unit vectors, so a positive J favours parallel spins. There are 16 couplings, out to 5.0 Å, which take in those of longer bonds. Of the couplings, 10 are too small to tell from none, and taken as none. The fit has no separate term for 6 bonds within that reach, the shortest at 4.95 Å, so their couplings are either missing or taken in by others. The fit misses the energies by 1.2 meV per spin, where those energies span 53 meV per spin. So large a misfit could hide weak couplings that matter, so the results are rough.", "All of one atom's couplings add up to: Ni2 +68.4, Ni3 +58.0, Ni4 +44.9, Ni5 +20.8, Ni6 +101 meV. In such a sum each counts as positive where it favours this order. In the model, parallel spins lie 49 meV per spin above this order, with the structure held.", "Cooled in UppASD, the model ends in a spiral or canted state, 2.3 meV per spin below this order. That gain is 6.6% of the cooled state's energy. In that state the Ni4–Ni5 pairs at 2.85 Å that are opposed in this order have a mean cosine of +0.89, and the Ni5–Ni6 pairs at 2.93 Å that are opposed in this order have a mean cosine of +0.28. The gain is under twice what the fit misses its own energies by, so it doesn't show which state is really lower.", "In a classical Monte Carlo (UppASD) the cooled state orders at 116 K, against 295 K in mean field. Since that state isn't the collinear order that was calculated, neither of its temperatures is given as a value. In a ferrimagnet the Curie–Weiss temperature describes only the susceptibility far above the transition, and says little about the transition itself.", "With the same couplings, quantum spins that all had one S would have mean-field and Curie–Weiss temperatures (S + 1)/S times as large as these classical ones. But the model's moments differ in size, and if the real spins do too, no such factor holds.", "The remaining notes are on the crystal's structure and ground state.", "The magnetic order is undecided, since the runs disagree on how the lowest states rank.", "Against the structure on which the magnetic orders were first compared, the lowest one's relaxation strains the crystal by up to 1.7% and shifts atoms by up to 0.14 Å."]}, "run_times": {"this_property": ["r²SCAN+U single point, 23 runs (spin-polarised): from 29 s (24 atoms, 108 k-points) to 2.5 min (48 atoms, 54 k-points) on 16 vCPUs (Intel Xeon), summing to 29 min.", "UppASD, classical Heisenberg Monte Carlo temperature scan with the model's ground state (6 spins and 11 couplings per cell, supercells of some thousands of spins): 18 s on 16 vCPUs (Intel Xeon).", "Together these used 7.8 vCPU-hours."]}}